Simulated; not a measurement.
{"formula": "Sr2TaMoO6", "space_group": "Fm-3m", "property": "band gap and magnetic moments under pressure", "method": {"name": "r²SCAN+U (U = 2.7 eV on Mo), from cells of slightly less and more volume with the shape and atoms relaxed, at 0 K", "program": "dft", "known_error": "In our tests of r²SCAN on nine mostly stiff crystals without moments, the gap's dE/d ln V was on average 1.0 eV from the measured one and its dE/dP 7 meV per GPa, though a soft crystal's error per GPa can be many times that, and those tests say nothing of a magnet's slopes."}, "notes": ["The slopes leave out spin–orbit coupling, which can change them.", "The remaining notes are on the crystal's structure and ground state.", "The gap in r²SCAN+U may be too narrow, but a U on Mo or W can also open a gap in a crystal that is really a metal.", "r²SCAN+U can choose the wrong magnetic order, or give one to a crystal that really has none."], "caution": "Some of these results are doubtful; see the notes after them.", "structure": {"cell": {"a": 8.101}, "sites": [["Sr", "8c", 0.25, 0.25, 0.25], ["Ta", "4a", 0, 0, 0], ["Mo", "4b", 0.5, 0.5, 0.5], ["O", "24e", 0.2433, 0, 0]], "relaxed_in": "r²SCAN+U (U = 2.7 eV on Mo)", "starting_structure": "a calculated one from the Alexandria database"}, "values": {"gap_slope_with_pressure_meV_per_GPa": -30.3, "gap_slope_with_log_volume_eV": 5.31, "least_direct_gap_slope_with_log_volume_eV": 4.3, "log_moment_slope_with_log_volume": 0.3, "hydrostatic_bulk_modulus_GPa": 175}, "ground_state": {"method": "r²SCAN+U", "program": "dft", "energy_above_hull_meV_per_atom": 22, "band_gap_eV": 1.66, "band_gap_with_spin_orbit_eV": 1.66, "magnetic_order": "antiferromagnetic"}, "notes_on_the_results": {"notes": ["With 2% less and more volume (steps of 0.02 in ln V), and the shape and atoms relaxed, in the same magnetic order, the pressure changes by +3.66 and −3.35 GPa, which is a bulk modulus of 175 GPa.", "The r²SCAN+U gap changes by −108 meV when squeezed and by +104 meV when stretched, so dE/d ln V is 5.31 eV and dE/dP is −30.3 meV per GPa.", "The least direct gap changes by −87 meV when squeezed and by +85 meV when stretched, so its dE/d ln V is 4.30 eV and its dE/dP is −24.5 meV per GPa.", "The integral of the spin density's size, which is 0.29 μB per atom, changes by −0.62% when squeezed and by +0.59% when stretched, so d ln m/d ln V is 0.30.", "A small strain leads to a lower energy, so the structure may be unstable, and these results are for it with its symmetry kept.", "The remaining notes are on the crystal's structure and ground state.", "The crystal lies 22 meV per atom above another structure of this formula, one from Alexandria in space group P2_1/c."]}, "run_times": {"this_property": ["r²SCAN+U relaxation in a fixed cell, 5 runs (20 atoms, 150 k-points, spin-polarised): from 8 s (1 step) to 16 s (3 steps) on 16 vCPUs (AMD EPYC), summing to 59 s.", "r²SCAN+U single point with band energies, 3 runs (20 atoms, 150 k-points, spin-polarised): from 9 s to 11 s (both of those: bands at 17 k-points) on 16 vCPUs (AMD EPYC), summing to 30 s.", "Together these used 24 vCPU-minutes."]}}